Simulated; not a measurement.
{"formula": "Sc2Au4ZnSn", "space_group": "R-3m", "property": "relaxed structure and formation energy", "method": {"name": "r²SCAN", "program": "our DFT code", "known_error": "On alloys and other crystals with few anions or none in our tests, it missed measured formation enthalpies by 0.05 eV per atom and volumes by 1.5% on average. Its competing phases and elements may have used any of our builds. Put on one zero, their energies agreed within 0.13 meV per atom in nine of ten, but about one magnetic run in fifty ended in another state."}, "notes": ["A learned potential took the relaxation's first steps, and DFT finished it. No distortion of lower symmetry was looked for, except any that an order of spins or orbitals brings, so the crystal may be unstable against one.", "The values with spin–orbit coupling rest on a further run, with no atom moved. All the others leave it out. In our tests on six compounds, our DFT code and VASP differed by 0.01 eV per atom on average in the coupling's effect on the formation energy.", "The hull is built from a list of measured and predicted phases of these elements, in the same method. Most of those were relaxed by a learned potential and then loosely by DFT, which in a few left the potential's cell as it was.", "In our tests the cohesive energies of 22 transition metals missed by 0.4 eV per atom on average, and a compound carries its elements' errors in proportion.", "The states at the Fermi level are averaged over about 0.1 eV.", "A label such as Au1 counts that element's sites, in the structure's order.", "Our list of phases has no other structure of this formula, so none was compared.", "r²SCAN puts grey tin, the reference for Sn, about 0.1 eV per atom too far below white tin, the metal (against the real difference in Mehl et al., arXiv:2010.07168). So a metal's formation energy can be about 0.1 eV too high for each Sn atom, as our fit to measured intermetallics also finds, with a wide scatter. That changes its energy above the hull only where elemental Sn is a competing phase."], "values": {"formation_energy_eV_per_atom": -0.624, "energy_above_hull_meV_per_atom": 81, "cohesive_energy_eV_per_atom": 3.93, "band_gap_eV": 0.0, "states_at_fermi_level_per_eV_per_atom": 0.44, "unenhanced_sommerfeld_coefficient_mJ_per_K2_per_mol_of_atoms": 1.03, "density_g_per_cm3": 11.94, "volume_Å3_per_atom": 18.46, "magnetic_order": "none", "formation_energy_with_spin_orbit_eV_per_atom": -0.636, "band_gap_with_spin_orbit_eV": 0.0, "states_at_fermi_level_with_spin_orbit_per_eV_per_atom": 0.44, "dimensions_of_bonding": 3, "is_polar": false, "nearest_neighbours_Å": {"Au–Zn": 2.7, "Sc–Au": 2.77, "Au–Sn": 2.95}, "neighbours": {"Sc": "8 Au at 2.77 to 3.07 Å and 3 Sn at 3.31 Å", "Au1": "1 Zn at 2.70 Å, 4 Sc (3 at 2.81 and 1 at 3.07 Å), 3 Sn at 2.95 Å and 3 Au at 3.31 Å", "Au2": "4 Sc (1 at 2.77 and 3 at 2.96 Å), 3 Zn at 2.82 Å, 1 Sn at 3.08 Å and 6 Au (3 at 3.14 and 3 at 3.31 Å)", "Zn": "8 Au (2 at 2.70 and 6 at 2.82 Å) [cube]", "Sn": "8 Au (6 at 2.95 and 2 at 3.08 Å) and 6 Sc at 3.31 Å"}, "shortest_distances_of_other_pairs_Å": {"Sc–Zn": 3.35}, "lowest_mixture_of_other_formulas": [{"formula": "ScAu2", "space_group": "I4/mmm", "share_of_atoms": 0.375, "formation_energy_eV_per_atom": -0.874, "structure_is_from": "the Materials Project"}, {"formula": "ScAuSn", "space_group": "F-43m", "share_of_atoms": 0.375, "formation_energy_eV_per_atom": -0.852, "structure_is_from": "the Materials Project"}, {"formula": "AuZn", "space_group": "P2_13", "share_of_atoms": 0.25, "formation_energy_eV_per_atom": -0.232, "structure_is_by_analogy": true}], "energy_above_that_mixture_meV_per_atom": 81}, "structure": {"cell": {"a": 4.693, "c": 23.228}, "sites": [["Sc", "6c", 0, 0, 0.2483], ["Au", "6c", 0, 0, 0.1164], ["Au", "6c", 0, 0, 0.3675], ["Zn", "3a", 0, 0, 0], ["Sn", "3b", 0, 0, 0.5]], "relaxed_in": "r²SCAN", "before_relaxation": {"source": "a calculated one from the Alexandria database", "space_group": "R-3m", "cell": {"a": 4.739, "c": 23.355}, "sites": [["Sc", "6c", 0, 0, 0.2486], ["Au", "6c", 0, 0, 0.1174], ["Au", "6c", 0, 0, 0.3685], ["Zn", "3a", 0, 0, 0], ["Sn", "3b", 0, 0, 0.5]]}}, "notes_on_the_results": {"notes": ["The formation energy is relative to hcp Sc (ferromagnetic in r²SCAN, unlike the real metal; the moments lower that metal by about 40 meV per Sc atom), fcc Au, hcp Zn and grey Sn.", "The AuZn in the mixture lies 10 meV per atom below a measured form, which is in space group Pm-3m (COD 1510322).", "No lower state came from starting with parallel or opposed spins."]}, "run_times": {"relaxation_and_ground_state": ["The learned potential PET-MAD, first guess at the structure, which DFT may not use (8 atoms): 10 s on 4 vCPUs (Intel Xeon).", "Our DFT code, r²SCAN single point, 9 runs: from 9 s (8 atoms, 64 k-points, spin-polarised) to 30 s (16 atoms, 128 k-points, spin-polarised, light settings) on 4 vCPUs (AMD EPYC), summing to 2.7 min.", "Our DFT code, r²SCAN single point, 2 runs (16 atoms, 128 k-points, spin-polarised, light settings): 16 to 18 s each on 16 vCPUs (AMD EPYC).", "Our DFT code, r²SCAN relaxation (8 atoms, 256 k-points, 5 steps): 22 s on 4 vCPUs (AMD EPYC).", "Our DFT code, r²SCAN single point with band energies (8 atoms, 338 k-points, bands at 154 k-points): 9 s on 16 vCPUs (AMD EPYC).", "Our DFT code, r²SCAN single point with density of states (8 atoms, 108 k-points, 864-point k-mesh for the density of states): 13 s on 4 vCPUs (AMD EPYC).", "Our DFT code, r²SCAN+SOC single point with density of states (8 atoms, 108 k-points, 864-point k-mesh for the density of states): 17 s on 16 vCPUs (AMD EPYC).", "Together these used 30 vCPU-minutes."]}}